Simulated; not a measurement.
{"formula": "BaMn2Ge2", "space_group": "I4/mmm", "property": "vacancy", "of": {"defect": "Ge vacancy", "charge": 0}, "method": {"name": "r²SCAN supercell, relaxed in a fixed cell", "program": "dft", "known_error": "In 25 pure metals the vacancy's energy was 0.3 eV from the measured one on average and up to 1.1 eV off; no alloy or metallic compound was checked, and of magnetic compounds only two oxides, whose O vacancies were 0.3 and 0.9 eV too high."}, "notes": ["It is in an antiferromagnetic supercell of 50 atoms that repeats every 10.0 Å.", "In the compound the chemical potential of Ge is at most its element's, and wherever it is lower, the vacancy costs less by as much.", "The remaining notes are on the crystal's structure and ground state.", "r²SCAN can give a metal moments that are too large, or that the real one lacks, and can choose the wrong order.", "r²SCAN's large moments on Mn made several metals' volumes over 5% too large in our tests."], "structure": {"cell": {"a": 4.472, "c": 10.969}, "sites": [["Ba", "2a", 0, 0, 0], ["Mn", "4d", 0, 0.5, 0.25], ["Ge", "4e", 0, 0, 0.3729]], "relaxed_in": "r²SCAN", "starting_structure": "a calculated one from the Materials Project"}, "values": {"formation_energy_with_its_atom_put_in_its_element_eV": 2.23, "the_same_with_no_atom_moved_eV": 2.34, "element_as": "Ge (space group Fd-3m)", "change_of_net_moment_muB": 0.0}, "ground_state": {"method": "r²SCAN", "program": "dft", "energy_above_hull_meV_per_atom": 0, "magnetic_order": "antiferromagnetic"}, "notes_on_the_results": {"notes": ["Relaxing moves the nearest atoms: 4 Mn by 0.01 Å inwards on average; 1 Ge by 0.16 Å outwards.", "A learned potential (PET-OMat) gave DFT its first guess, and found no other low minimum by pushing the atoms around this vacancy."]}, "run_times": {"this_property": ["The learned potential PET-OMat, relaxations of a supercell with a vacancy (49 atoms, 1 defect position): 22 s on 16 vCPUs (Intel Xeon).", "r²SCAN relaxation in a fixed cell, 2 runs (18 k-points, spin-polarised): 2.0 min (49 atoms, 5 steps) and 2.1 min (50 atoms, 4 steps) on 16 vCPUs.", "r²SCAN single point, 2 runs (5 atoms, spin-polarised): 44 s (180 k-points) and 4.3 min (1,440 k-points) on 4 vCPUs (Intel Xeon).", "r²SCAN single point, 2 runs (49 atoms, spin-polarised): 84 s (18 k-points) and 11 min (144 k-points) on 16 vCPUs (Intel Xeon).", "Together these used 4.9 vCPU-hours.", "Its runs, timed or not, include those on the perfect crystal, but not any shared ones behind its element's energy."]}}